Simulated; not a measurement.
{"formula": "TaRuOsAl", "space_group": "F-43m", "property": "plasma frequency and Fermi velocity", "method": {"name": "r²SCAN", "program": "The DFT code and BoltzTraP2 26.3.1", "known_error": "In our tests on 28 metals, its plasma frequencies missed the measured ones by 13% in the median and were mostly too high, most of all in the magnets Fe and FeSn, at 1.7 and 2.6 times the measured."}, "caution": "Some of these results are doubtful; see the notes after them.", "values": {"plasma_frequency_eV": null, "rms_fermi_velocity_1e5_m_per_s": null, "resistivity_times_mean_free_path_1e-16_ohm_m2": null}, "structure": {"cell": {"a": 6.169}, "sites": [["Ta", "4a", 0, 0, 0], ["Ru", "4c", 0.25, 0.25, 0.25], ["Os", "4d", 0.75, 0.75, 0.75], ["Al", "4b", 0.5, 0.5, 0.5]], "relaxed_in": "r²SCAN", "starting_structure": "a calculated one from the Open Quantum Materials Database"}, "ground_state": {"method": "r²SCAN", "program": "dft", "energy_above_hull_meV_per_atom": 0, "magnetic_order": "none"}, "notes_on_the_results": {"notes": ["BoltzTraP2 interpolated the bands from 752 irreducible k-points. The sums over the Fermi surface are at 300 K, without spin–orbit coupling. The plasma frequency is Drude's, unscreened. All electrons are taken to have one mean free path λ, which isn't calculated. Correlations that make electrons heavier are left out. The figures below failed a check, so they are only a guide, and aren't given as values.", "The plasma frequency is 0.52 eV in all directions. The root-mean-square velocity is 2.94 × 10⁵ m/s. On their own k-mesh, these sums have 0.017 states per eV and atom at the Fermi level.", "The resistivity times λ is 567 × 10⁻¹⁶ Ω m² in all directions.", "With under 0.02 states per eV and atom at the Fermi level the sums are unsure, since the k-meshes may miss or misjudge such small pockets of carriers.", "The remaining notes are on the crystal's structure and ground state.", "The ground state's bands, in r²SCAN, touch or overlap only slightly, and that functional can close a real gap."]}, "run_times": {"this_property": ["r²SCAN single point with band energies, 7 runs (4 atoms, 9×9×9 k-mesh): from 5 s (bands at 56 k-points) to 21 s (bands at 752 k-points) on 4 vCPUs (Intel Xeon), summing to 94 s.", "BoltzTraP2, band interpolation and Boltzmann transport, 4 runs (4 atoms, 4 bands): from 5 s (56 irreducible k-points) to 10 s (752 irreducible k-points) on 4 vCPUs (Intel Xeon), summing to 25 s.", "Together these used 7.9 vCPU-minutes."]}}